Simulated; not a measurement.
{"series": "Films of LaPd2Si2 (space group I4/mmm) with diffuse faces", "what_changes": "the face and the current's direction", "about": "These values are gathered from the members' own records, and the series may have further members that aren't given here. A pair of members is compared in the methods that have both. The methods disagree on it if two put it in opposite orders, each by more than any stated margin, and it's otherwise too close to tell if one is within that margin. Signs are counted likewise. A percentage is null where the mean size is within the margin. Agreement between methods doesn't show that they're right.", "quantities": [{"quantity": "the resistivity at 10 nm and 295 K, in µΩ cm", "methods_and_checks": ["Plane-wave PAW DFT, on perfect crystals, each at its functional's own 0 K lattice. Each film or square line is a flawless single crystal at 295 K, with the bulk's bands, and with walls that are assumed to scatter every electron diffusely. Grain boundaries, liners, surface states and confinement are left out, so the narrowest widths only show that model's limit. It's solved in the relaxation-time approximation, in which each state takes the transport time of the nearest patch of the Fermi surface in the bulk's full Boltzmann solution for scattering by phonons. A mean is over 192 evenly spread orientations, as for long grains in series. This model passed its lab check on elemental metals' films. With diffuse faces the main method differed from 16 measured rises in resistivity of thin single-crystal films, of 6 elemental metals and nearly all from one laboratory, by 39% on average (12 too low), where our limit for passing is 50%, and gave about half of the one magnet's. It differed from 12 less certain values by a factor of 1.5 on average. An earlier study of this model missed a stricter limit on more films. Lines are unchecked. No compound has a firm check. The indices count a conventional cell whose a, b and c are 4.29, 4.29 and 9.92 Å."], "members": [{"member": "(001), with the current along [100]", "r²SCAN": 34.0, "PBEsol": 35.7, "RPBE": 36.0, "r²SCAN with spin–orbit coupling": 34.7}, {"member": "(001), with the current at right angles to [100]", "r²SCAN": 34.0, "PBEsol": 35.7, "RPBE": 36.0, "r²SCAN with spin–orbit coupling": 34.7}, {"member": "(100), with the current along [010]", "r²SCAN": 32.4, "PBEsol": 33.9, "RPBE": 34.3, "r²SCAN with spin–orbit coupling": 33.0}, {"member": "(100), with the current at right angles to [010]", "r²SCAN": 13.4, "PBEsol": 14.0, "RPBE": 14.0, "r²SCAN with spin–orbit coupling": 13.6}, {"member": "(110), with the current along [1-11]", "r²SCAN": 18.5, "PBEsol": 19.3, "RPBE": 19.5, "r²SCAN with spin–orbit coupling": 18.9}, {"member": "(110), with the current at right angles to [1-11]", "r²SCAN": 26.7, "PBEsol": 28.2, "RPBE": 28.3, "r²SCAN with spin–orbit coupling": 27.3}, {"member": "(101), with the current along [010]", "r²SCAN": 33.4, "PBEsol": 34.9, "RPBE": 35.3, "r²SCAN with spin–orbit coupling": 34.0}, {"member": "(101), with the current at right angles to [010]", "r²SCAN": 17.1, "PBEsol": 17.8, "RPBE": 17.9, "r²SCAN with spin–orbit coupling": 17.4}, {"member": "(111), with the current along [1-10]", "r²SCAN": 31.7, "PBEsol": 33.4, "RPBE": 33.7, "r²SCAN with spin–orbit coupling": 32.5}, {"member": "(111), with the current at right angles to [1-10]", "r²SCAN": 15.3, "PBEsol": 16.0, "RPBE": 16.1, "r²SCAN with spin–orbit coupling": 15.7}], "agreement": {"margin": 0.3, "all methods": {"on_each_member's_sign": {"agree": 10, "disagree": 0}, "on_each_pair's_order": {"agree": 44, "disagree": 0, "too_close_to_tell": 1}}, "PBEsol against r²SCAN": {"on_each_member's_sign": {"agree": 10, "disagree": 0}, "on_each_pair's_order": {"agree": 44, "disagree": 0, "too_close_to_tell": 1}, "mean_difference": 1.24, "mean_absolute_difference_as_percent_of_the_mean_size": 4.8, "mean_absolute_difference_in_changes_between_members_as_percent_of_their_mean_size": 5.4}, "RPBE against r²SCAN": {"on_each_member's_sign": {"agree": 10, "disagree": 0}, "on_each_pair's_order": {"agree": 44, "disagree": 0, "too_close_to_tell": 1}, "mean_difference": 1.46, "mean_absolute_difference_as_percent_of_the_mean_size": 5.7, "mean_absolute_difference_in_changes_between_members_as_percent_of_their_mean_size": 6.7}, "r²SCAN with spin–orbit coupling against r²SCAN": {"on_each_member's_sign": {"agree": 10, "disagree": 0}, "on_each_pair's_order": {"agree": 44, "disagree": 0, "too_close_to_tell": 1}, "mean_difference": 0.53, "mean_absolute_difference_as_percent_of_the_mean_size": 2.1, "mean_absolute_difference_in_changes_between_members_as_percent_of_their_mean_size": 2.3}}}]}